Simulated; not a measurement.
{"formula": "Cu2CdGeTe2S2", "space_group": "C2", "property": "point defect", "of": {"defect": "Te vacancy"}, "method": {"name": "r²SCAN supercell at one k-point, searched from several starting structures in PBEsol, corrected for its size, and set against HSE06's band edges", "program": "VASP 6.6.1, with our DFT code for the band edges and the permittivity, and pydefect 0.10.1 for the correction", "known_error": "Seven anion vacancies' levels were 0.6 eV from measured ones on average; formation energies were 0.5 eV off for Schottky and Frenkel pairs, nearly all in halides, and a like calculation of neutral oxygen vacancies was 0.8 eV off."}, "notes": ["The remaining notes are on the crystal's structure and ground state.", "r²SCAN puts Cu's and Ag's filled d levels too high, so such a compound's gap is typically 0.6 to 1.1 eV too narrow, and can close."], "caution": "Some of these results are doubtful; see the notes after them.", "values": {"host_band_gap_eV": 1.04, "stable_charges": [0], "further_charges_may_be_stable": true, "transition_levels": [], "formation_energy_with_fermi_level_at_valence_band_top_eV": {"0": 1.47}, "formation_energy_with_fermi_level_in_mid_gap_eV": 1.47, "growth_for_these_energies": {"favours_the_defect": "most", "chemical_potentials_from_elements_at_0_K_eV": {"Te": -0.13}, "in_equilibrium_with": ["the phases into which the crystal would decompose, in its place", "elemental Ge", "solid GeTe from Alexandria"]}, "opposite_growth": {"chemical_potentials_from_elements_at_0_K_eV": {"Te": -0.02}, "in_equilibrium_with": ["the phases into which the crystal would decompose, in its place", "solid GeTe from Alexandria", "solid Ge₄Te₉ (structure by analogy)"], "adds_to_formation_energy_eV": 0.11}}, "structure": {"cell": {"a": 12.505, "b": 5.831, "c": 5.839, "beta": 116.08}, "sites": [["Cu", "4c", 0.2502, 0, 0.3031], ["Cd", "2a", 0, 0.479, 0], ["Ge", "2b", 0, 0.0397, 0.5], ["Te", "4c", 0.142, 0.7794, 0.8721], ["S", "4c", 0.1306, 0.2427, 0.3984]], "relaxed_in": "r²SCAN", "starting_structure": "a calculated one from the Open Quantum Materials Database"}, "ground_state": {"method": "r²SCAN", "program": "our DFT code", "energy_above_hull_meV_per_atom": 41, "magnetic_order": "none"}, "notes_on_the_results": {"notes": ["Charges from +2 to 0 were calculated, in a supercell of 48 atoms whose images lie 10.8 Å apart. There, at one mean-value k-point, away from Γ, VASP relaxed six defect structures with PBEsol, and then, with r²SCAN, the best at each charge that the defect held. A relaxation stops, often at its first step in the second functional, once it is predicted to gain under 4 meV more in the first or 8 meV in the second, and that gain is counted. One that runs out of steps may have up to 50 meV left. The size correction (after Kumagai and Oba) uses a static permittivity of 12.1 to 13.6 by axis, from our DFT code's perturbation theory with r²SCAN. That functional gives this crystal a direct gap of only 0.41 eV, so the permittivity is a rough one, from a coarse k-mesh that avoids the points of high symmetry.", "Aligned by the mean electrostatic potential, HSE06's valence-band top lies 0.51 eV below r²SCAN's, and its conduction-band bottom 0.12 eV above r²SCAN's, whose gap is 0.41 eV with the supercell's settings. These values leave out spin–orbit coupling, which narrows the ground state's gap by 0.05 eV. Unless it is said below, a deep level stays put while those edges move, so its depth changes by that edge's shift.", "The defect is neutral at every Fermi level, with no level in the gap.", "At a charge of 0, its 2 nearest Cu (at first 2.60 Å away) move about 0.5 Å outwards, its nearest Ge (at first 2.61 Å away) moves about 0.5 Å inwards, and its nearest Cd (at first 2.82 Å away) moves about 0.4 Å outwards.", "These energies put the crystal 41 meV per atom above its competing phases of other formulas, so it is taken as level with them, which narrows the chemical potentials' range or fixes them.", "No run was made at a negative charge, since the search stops where PBEsol shows no level of the defect's own for more electrons, so such a state isn't ruled out."]}, "run_times": {"this_property": ["Our DFT code, r²SCAN single point (8 atoms, 48 k-points): 9 s on 4 vCPUs (AMD EPYC).", "Our DFT code, HSE06 single point with band energies (8 atoms, 75 k-points, bands at 1 k-point): 76 s on 16 vCPUs (AMD EPYC).", "Our DFT code, r²SCAN single point with band energies (8 atoms, 5×5×5 k-mesh, bands at 4 k-points): 16 s on 4 vCPUs (AMD EPYC).", "Our DFT code, r²SCAN DFPT permittivity and Born charges with their ground state (8 atoms, 48 k-points): 2.9 min on 16 vCPUs (AMD EPYC).", "Our DFT code, r²SCAN DFPT Γ-point phonons with their ground state (8 atoms, 48 k-points): 14 min on 16 vCPUs (AMD EPYC).", "pydefect, finite-size charge corrections, 3 runs: 3 s each on 4 vCPUs (AMD EPYC), summing to 9 s.", "Its runs, timed or not, include those on the perfect crystal, and any on an element, but not those behind its hull of competing phases."]}}